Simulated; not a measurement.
{"formula": "Ba2Ni3F10", "space_group": "C2/m", "property": "phonon spectrum", "method": {"name": "harmonic phonons by finite displacements in r²SCAN+U", "program": "The DFT code for the forces and phonopy 4.13 for the interpolation, with our own scripts for the force constants and sums", "known_error": "In our tests of r²SCAN on magnetic insulators, mostly with a U, the highest optical frequency at Γ, without any longitudinal shift, was typically 1% from the measured one and at worst 35% (17 crystals), and the entropy, which lacks the spins' part, up to 22% too low (4)."}, "notes": ["The force constants are from frozen waves at 6 distinct wavevectors, on a superlattice that is at least 11 Å across.", "The LO–TO splitting is from Born charges and ε∞ found by perturbation theory with PBEsol+U, on the crystal as relaxed in PBEsol+U, with a U of 6.2 eV on Ni, so the longitudinal modes and the highest frequency are less sure than the rest.", "The optical frequencies at Γ are without the shift of the longitudinal modes.", "The sums over the modes are given whether or not the crystal survives to each temperature, and leave out anharmonicity, thermal expansion and the spins' part.", "An instability between the calculated wavevectors could be missed, as could a weak one to a uniform strain.", "The Debye temperature is that of a Debye spectrum with the same mean frequency, and can lie far from the usual one, which rests on the sound waves.", "The dispersion's lines are in the reciprocal axes of the conventional cell, and run from Γ up to the wave that doubles the primitive cell. A point with * is interpolated, which is least sure for the lowest branches, and can make a real mode imaginary. At ζ = 0 the longitudinal modes have their shift for that direction.", "Wavevectors q are in the reciprocal axes of the conventional cell.", "The remaining notes are on the crystal's structure and ground state.", "In our tests on five chlorides and bromides, the gap in r²SCAN with a U was up to 1.5 eV too narrow. We have tested no fluoride, whose gap may be several eV too narrow.", "r²SCAN+U can choose the wrong magnetic order, or give one to a crystal that really has none."], "structure": {"cell": {"a": 18.574, "b": 5.948, "c": 7.811, "beta": 111.76}, "sites": [["Ba", "4i", 0.1146, 0, 0.7213], ["Ba", "4i", 0.2181, 0, 0.3145], ["Ni", "4g", 0, 0.2465, 0], ["Ni", "4i", 0.3225, 0, 0.9811], ["Ni", "4i", 0.4258, 0, 0.5398], ["F", "4e", 0.25, 0.25, 0], ["F", "4h", 0, 0.2729, 0.5], ["F", "4i", 0.0171, 0, 0.1839], ["F", "4i", 0.2631, 0, 0.7155], ["F", "4i", 0.3669, 0, 0.2565], ["F", "4i", 0.4798, 0, 0.8155], ["F", "8j", 0.1119, 0.2408, 0.0293], ["F", "8j", 0.1492, 0.2609, 0.4741]], "relaxed_in": "r²SCAN+U (U = 2.4 eV on Ni)", "starting_structure": "a measured one from the Crystallography Open Database"}, "values": {"has_imaginary_modes": false, "highest_frequency_cm-1": 523, "optical_frequencies_at_gamma_cm-1": [48, 73, 74, 76, 80, 86, 87, 88, 91, 92, 96, 101, 104, 114, 121, 123, 135, 138, 139, 139, 146, 149, 151, 161, 163, 164, 171, 174, 177, 182, 188, 198, 199, 199, 201, 201, 207, 207, 212, 212, 216, 218, 219, 230, 232, 235, 246, 248, 248, 258, 260, 260, 267, 278, 284, 298, 298, 300, 301, 315, 317, 318, 334, 338, 346, 350, 366, 370, 371, 379, 383, 396, 400, 412, 412, 414, 422, 425, 435, 435, 441, 457, 470, 480, 503, 507, 513], "highest_longitudinal_frequency_at_gamma_cm-1": 523, "frequencies_at_zone_boundary_cm-1": {"q = (1, 0, 0)": [32, 48, 48, 49, 56, 70, 76, 85, 86, 87, 89, 92, 95, 99, 103, 105, 116, 121, 127, 128, 130, 143, 144, 145, 146, 152, 152, 160, 162, 168, 177, 185, 186, 188, 191, 194, 198, 201, 201, 206, 209, 210, 212, 219, 225, 230, 232, 234, 237, 242, 250, 252, 262, 264, 264, 270, 284, 292, 298, 303, 303, 306, 316, 316, 317, 320, 346, 353, 355, 365, 368, 375, 379, 380, 380, 406, 410, 412, 413, 420, 437, 437, 452, 462, 463, 482, 488, 501, 513, 518], "q = (1, 0, 1/2)": [39, 55, 59, 59, 69, 71, 73, 75, 76, 82, 85, 95, 99, 100, 106, 108, 115, 125, 127, 128, 130, 132, 134, 141, 146, 151, 164, 165, 168, 170, 177, 179, 181, 189, 194, 195, 195, 196, 203, 204, 204, 214, 215, 218, 220, 228, 230, 231, 236, 250, 252, 256, 257, 262, 268, 274, 290, 290, 292, 298, 304, 316, 317, 317, 320, 321, 341, 348, 351, 365, 368, 375, 379, 381, 386, 406, 407, 412, 413, 413, 432, 439, 452, 461, 473, 479, 495, 498, 509, 516], "q = (0, 0, 1/2)": [46, 54, 56, 57, 66, 70, 72, 72, 82, 84, 88, 94, 97, 100, 104, 106, 109, 121, 125, 125, 127, 137, 138, 146, 153, 156, 156, 161, 171, 172, 179, 184, 187, 189, 191, 193, 194, 196, 200, 202, 208, 209, 219, 221, 221, 225, 228, 229, 238, 242, 252, 261, 261, 264, 272, 273, 280, 288, 294, 298, 298, 314, 315, 317, 324, 332, 334, 346, 350, 366, 366, 371, 379, 392, 396, 406, 410, 412, 414, 425, 430, 430, 435, 470, 473, 476, 488, 504, 504, 514], "q = (1/2, 1/2, 1/2)": [52, 63, 70, 71, 75, 76, 80, 84, 85, 90, 92, 94, 101, 106, 111, 119, 122, 126, 127, 131, 133, 141, 144, 149, 152, 152, 155, 160, 167, 168, 171, 174, 185, 189, 191, 195, 196, 201, 201, 203, 209, 212, 215, 222, 223, 228, 234, 236, 240, 241, 245, 248, 264, 266, 270, 276, 277, 279, 283, 286, 286, 303, 321, 328, 342, 344, 346, 352, 352, 362, 370, 377, 378, 386, 392, 409, 410, 412, 415, 418, 427, 446, 450, 456, 475, 480, 483, 493, 502, 506], "q = (1/2, 1/2, 0)": [64, 64, 70, 72, 73, 76, 79, 79, 82, 83, 95, 96, 99, 110, 111, 114, 122, 123, 128, 135, 138, 142, 143, 148, 151, 152, 160, 167, 169, 171, 173, 177, 180, 182, 185, 193, 196, 204, 204, 206, 210, 217, 221, 222, 224, 227, 229, 233, 234, 235, 245, 246, 250, 256, 272, 276, 276, 282, 282, 292, 295, 305, 326, 334, 337, 342, 345, 351, 357, 365, 370, 378, 381, 382, 387, 405, 410, 413, 416, 424, 433, 440, 452, 457, 471, 475, 483, 495, 503, 506]}, "dispersion_cm-1": {"(ζ, 0, 0)": {"ζ = 0": [0, 0, 0, 48, 73, 74, 76, 80, 86, 87, 88, 91, 96, 98, 102, 104, 119, 121, 123, 135, 138, 139, 141, 146, 149, 158, 161, 164, 164, 171, 174, 177, 182, 193, 198, 199, 199, 201, 201, 207, 208, 212, 212, 216, 219, 219, 230, 232, 238, 247, 248, 258, 260, 260, 267, 278, 281, 290, 298, 298, 300, 301, 315, 317, 318, 334, 339, 346, 350, 366, 371, 371, 379, 390, 396, 400, 412, 412, 414, 425, 435, 435, 439, 457, 470, 478, 488, 503, 507, 523], "ζ = 1/2*": [25, 27, 40, 48, 66, 70, 79, 81, 83, 85, 90, 91, 95, 99, 101, 105, 118, 123, 124, 134, 134, 140, 142, 147, 147, 151, 155, 162, 167, 169, 179, 179, 184, 189, 192, 198, 200, 201, 202, 204, 209, 210, 213, 218, 223, 224, 231, 233, 240, 243, 250, 255, 257, 263, 266, 274, 283, 292, 298, 300, 302, 302, 315, 317, 318, 327, 342, 350, 354, 362, 371, 374, 379, 386, 387, 402, 412, 412, 413, 422, 436, 438, 443, 460, 467, 480, 488, 502, 510, 521], "ζ = 1": [32, 48, 48, 49, 56, 70, 76, 85, 86, 87, 89, 92, 95, 99, 103, 105, 116, 121, 127, 128, 130, 143, 144, 145, 146, 152, 152, 160, 162, 168, 177, 185, 186, 188, 191, 194, 198, 201, 201, 206, 209, 210, 212, 219, 225, 230, 232, 234, 237, 242, 250, 252, 262, 264, 264, 270, 284, 292, 298, 303, 303, 306, 316, 316, 317, 320, 346, 353, 355, 365, 368, 375, 379, 380, 380, 406, 410, 412, 413, 420, 437, 437, 452, 462, 463, 482, 488, 501, 513, 518]}, "(0, ζ, 0)": {"ζ = 0": [0, 0, 0, 50, 73, 74, 76, 80, 86, 87, 89, 92, 95, 101, 104, 106, 114, 121, 123, 135, 138, 139, 146, 149, 151, 159, 163, 164, 170, 171, 174, 182, 185, 189, 198, 199, 199, 201, 202, 207, 207, 212, 214, 216, 218, 219, 230, 232, 235, 246, 248, 248, 258, 260, 260, 267, 278, 284, 298, 300, 301, 306, 317, 318, 326, 334, 338, 346, 350, 366, 370, 379, 380, 383, 400, 403, 412, 414, 422, 425, 435, 435, 441, 454, 457, 480, 496, 503, 507, 513], "ζ = 1/2*": [62, 66, 69, 72, 73, 76, 78, 81, 82, 83, 94, 96, 101, 102, 112, 117, 120, 126, 128, 135, 138, 140, 147, 149, 151, 154, 158, 163, 165, 171, 176, 177, 179, 183, 188, 194, 198, 201, 204, 204, 207, 217, 222, 224, 225, 229, 229, 234, 234, 236, 244, 246, 249, 260, 269, 276, 278, 281, 284, 289, 296, 306, 327, 334, 337, 342, 344, 352, 356, 364, 372, 379, 380, 382, 389, 403, 410, 411, 418, 419, 435, 447, 451, 451, 468, 475, 487, 496, 502, 506], "ζ = 1": [32, 48, 48, 49, 56, 70, 76, 85, 86, 87, 89, 92, 95, 99, 103, 105, 116, 121, 127, 128, 130, 143, 144, 145, 146, 152, 152, 160, 162, 168, 177, 185, 186, 188, 191, 194, 198, 201, 201, 206, 209, 210, 212, 219, 225, 230, 232, 234, 237, 242, 250, 252, 262, 264, 264, 270, 284, 292, 298, 303, 303, 306, 316, 316, 317, 320, 346, 353, 355, 365, 368, 375, 379, 380, 380, 406, 410, 412, 413, 420, 437, 437, 452, 462, 463, 482, 488, 501, 513, 518]}, "(0, 0, ζ)": {"ζ = 0": [0, 0, 0, 48, 73, 74, 77, 80, 87, 88, 89, 91, 95, 96, 104, 110, 117, 121, 123, 135, 138, 139, 145, 146, 149, 151, 161, 164, 167, 171, 174, 177, 182, 189, 198, 199, 199, 201, 201, 207, 207, 212, 212, 216, 218, 219, 230, 232, 235, 246, 248, 258, 260, 260, 266, 278, 283, 289, 298, 298, 301, 314, 315, 317, 318, 334, 338, 346, 351, 366, 371, 371, 379, 383, 396, 400, 412, 412, 414, 422, 425, 435, 438, 457, 470, 480, 500, 503, 507, 514], "ζ = 1/4*": [26, 31, 49, 51, 69, 73, 74, 79, 80, 86, 88, 90, 94, 102, 104, 110, 115, 119, 122, 128, 131, 140, 143, 146, 151, 153, 160, 163, 171, 173, 175, 180, 184, 187, 195, 197, 197, 201, 203, 203, 207, 208, 212, 218, 222, 224, 228, 233, 235, 242, 255, 257, 261, 261, 267, 275, 283, 289, 298, 298, 298, 314, 315, 317, 321, 334, 338, 346, 348, 360, 371, 376, 379, 384, 396, 403, 412, 412, 414, 424, 426, 435, 439, 459, 470, 483, 491, 504, 507, 515], "ζ = 1/2": [46, 54, 56, 57, 66, 70, 72, 72, 82, 84, 88, 94, 97, 100, 104, 106, 109, 121, 125, 125, 127, 137, 138, 146, 153, 156, 156, 161, 171, 172, 179, 184, 187, 189, 191, 193, 194, 196, 200, 202, 208, 209, 219, 221, 221, 225, 228, 229, 238, 242, 252, 261, 261, 264, 272, 273, 280, 288, 294, 298, 298, 314, 315, 317, 324, 332, 334, 346, 350, 366, 366, 371, 379, 392, 396, 406, 410, 412, 414, 425, 430, 430, 435, 470, 473, 476, 488, 504, 504, 514]}}, "density_of_states": {"bin_width_cm-1": 40, "percent_of_modes": [1, 8, 11, 11, 12, 13, 9, 7, 7, 7, 7, 4, 5, 0]}, "mean_frequency_cm-1": 247, "mean_frequency_by_element_cm-1": {"Ba": 99, "Ni": 239, "F": 279}, "debye_temperature_of_the_mean_frequency_K": 473, "widest_gap_cm-1": 0, "zero_point_energy_meV_per_atom": 45.9, "vibrational_free_energy_meV_per_atom": {"50 K": 46, "100 K": 43, "200 K": 30, "298 K": 7, "600 K": -103, "1000 K": -307}, "vibrational_entropy_J_per_K_mol_atoms": {"50 K": 2.2, "100 K": 7.6, "200 K": 18.1, "298 K": 26.3, "600 K": 42.5, "1000 K": 54.9}, "isochoric_heat_capacity_J_per_K_mol_atoms": {"50 K": 4.6, "100 K": 11.3, "200 K": 18.9, "298 K": 21.7, "600 K": 24.1, "1000 K": 24.6}, "isochoric_specific_heat_at_298_K_J_per_g_K": 0.509, "mean_on_site_force_constant_N_per_m": {"Ba": 95, "Ni": 244, "F": 103}, "rms_displacement_along_one_axis_at_298_K_Å": {"Ba": 0.094, "Ni": 0.079, "F": 0.113}, "rms_displacement_along_one_axis_at_0_K_Å": {"Ba": 0.038, "Ni": 0.04, "F": 0.064}, "rms_displacement_by_axis_at_298_K_Å": {"Ba": {"a": 0.091, "b": 0.096, "c": 0.092}, "Ni": {"a": 0.077, "b": 0.076, "c": 0.083}, "F": {"a": 0.109, "b": 0.116, "c": 0.115}}}, "ground_state": {"method": "r²SCAN+U", "program": "dft", "energy_above_hull_meV_per_atom": 0, "magnetic_order": "antiferromagnetic"}, "notes_on_the_results": {"notes": ["The zone's boundary is listed only where a wave doubles the cell. The softest mode there has 65% of its kinetic energy on F and 33% on Ba. F moves furthest.", "The spectrum has no gap wider than 6 cm⁻¹.", "The forces are those of its calculated antiferromagnetic order at 0 K."]}, "run_times": {"this_property": ["r²SCAN+U single point, 234 runs (spin-polarised): from 54 s (60 atoms, 24 k-points) to 4.0 min (120 atoms, 12 k-points) on 16 vCPUs, summing to 8.0 h.", "PBEsol+U single point, 2 runs (60 atoms, spin-polarised): 23 s (16 k-points) and 56 s (54 k-points) on 16 vCPUs (AMD EPYC).", "PBEsol+U relaxation (60 atoms, 16 k-points, spin-polarised, 5 steps): 50 s on 16 vCPUs (AMD EPYC).", "PBEsol+U single point with band energies, 2 runs (60 atoms, 54 k-points, spin-polarised): 88 s (bands at 19 k-points) and 1.9 min (bands at 38 k-points) on 16 vCPUs (AMD EPYC).", "PBEsol+U DFPT permittivity and Born charges with their ground state (60 atoms, 24 k-points, spin-polarised): 37 min on 32 vCPUs (AMD EPYC).", "phonopy, phonon spectrum and thermal properties from given force constants (30 atoms): 17 s on 4 vCPUs (AMD EPYC).", "phonopy, phonon density of states from given force constants (30 atoms): 7 s on 4 vCPUs (AMD EPYC).", "phonopy, phonon dispersion from given force constants (30 atoms): 2 s on 4 vCPUs (AMD EPYC).", "Together these used 149 vCPU-hours."]}}